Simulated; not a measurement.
{"material": "amorphous SiO₂/largely crystalline HfO₂ with an oxide layer of 50% Lu and 50% Nd", "family": "dipole layers between amorphous silica and largely crystalline hafnia", "design": {"dopant": "Lu", "codopant": "Nd", "share": 50}, "added_cations_1e14_per_cm2": {"Lu": 3.63, "Nd": 3.63}, "method": "Learned potentials made this structure. NEP89 quenched the two films, and PET-MAD relaxed them, and then, with every mass set to 25 u, melted the middle of the stack at 5000 K, held it at 3200 K for 4.5 ps, cooled it to 1400 K in 9 ps and then to 100 K, and relaxed it. r²SCAN in our DFT code at 500 eV (PAW, Γ point, dipole correction) then relaxed it for up to 12 steps, towards 0.12 eV/Å. Atoms tagged 0 stayed where the potentials put them, and those tagged 2 moved as one body. The undoped stacks' and crystalline oxides' values were calculated beforehand in our DFT code, with the same PAW files. A threshold shift is the vacuum step of a blank, which is the same stack with a layer of HfO₂, less this stack's. The learned potential is poor for open 4f shells, so it melted La in place of Nd, and only the DFT relaxation tells the two apart. There Nd is trivalent, with its 4f electrons held in the core, so their levels are left out of the gap.", "check_against_measurements": "This method missed its check: for six elements, differences between mean shifts were 0.32 V off, where 0.25 was allowed and predicting no change gives 0.44. That supports a large change's direction, and not its size. The other quantities are unchecked. No measured shift was compared for Lu. No measured shift was compared for Nd.", "limits": "There is no silicon channel, gate metal or fixed charge, and the layer was put at the interface by hand. The potentials have no explicit long-range electrostatics. PET-MAD's energies favour large dipoles more than r²SCAN's do, so it probably exaggerates differences between layers. The slab's free faces can set its gap. The melt's height is fixed by an assumed volume for each oxide, which the added thickness mostly repeats.", "note": "This is one small glass. Its step scatters from glass to glass by 0.6 to 1.2 V, depending on the layer, so only the mean of many is a prediction. A state's shares are as our DFT code divides it among the atoms, and another division would give other shares.", "caution": "Some of these results are doubtful; see the notes after them.", "zero_of_the_shifts": "The blank only adds HfO₂ to HfO₂, which should shift nothing, yet its vacuum step lies 0.26 ± 0.05 V from that of the stack with no layer, for an unknown cause. So the zero of these shifts is unsure by about that much, and those from the blank were mostly more negative than the measured ones.", "threshold_shift_of_all_cells_V": {"mean": -0.295, "standard_error": 0.064, "cells": 128, "mean_from_the_stack_with_no_layer": -0.03}, "r2SCAN": {"vacuum_step_hafnia_less_silica_eV": -1.565, "slab_gap_eV": 3.872, "highest_filled_state_shares": {"O": 0.93, "Si": 0.0, "Hf": 0.03, "Nd": 0.01, "Lu": 0.03}, "lowest_empty_state_shares": {"O": 0.44, "Si": 0.0, "Hf": 0.44, "Nd": 0.06, "Lu": 0.05}, "threshold_shift_V": -0.434, "largest_force_left_eV_per_angstrom": 0.368, "dopants": {"Lu": {"effective_coordination_number": 4.68, "oxygen_bond_angstrom": 2.162, "share_of_its_oxygens_on_Si": 0.5, "share_of_its_oxygens_on_Hf": 0.38}, "Nd": {"effective_coordination_number": 5.92, "oxygen_bond_angstrom": 2.43, "share_of_its_oxygens_on_Si": 0.26, "share_of_its_oxygens_on_Hf": 0.65}}, "Si_O_Si_bridges": 42, "oxygens_on_one_Si": 12, "O_O_bonds": 0}, "HSE06_on_that_structure": {"vacuum_step_hafnia_less_silica_eV": -1.68, "slab_gap_eV": 4.939}, "structure_from_the_learned_potentials": {"cell_angstrom": [10.5, 10.5, 29.0], "elements": "O O O O Si O O Si O O O Si O O Si O O Si O O O O O O O O O O Si O Si O Si O O Si O Si O O O O Si O Si O O Si O O Si Si Si O O Si O O O O O Si Si O Si Si O Si Si Si O O O O O O O O O O O Hf Hf O Hf Hf O O O O O O O O O O O O O Hf O Hf O Hf O O O Hf O O O O Hf O O O O O Hf O Hf O Hf Hf Hf Hf Hf Hf Hf Hf O O O Hf Hf O O Hf O O O Hf O Hf O O Nd O O Nd O Nd O Lu O O Nd O O Lu Lu O Lu O", "tags": "10111101010011110011001101001001100010001001010101010111000000010100100111211111222121211122212122222212121112221111221211211111212212222222111211111111111111111111", "positions_angstrom": [[1.283, 2.174, 9.571], [8.316, 8.392, 5.39], [3.995, 4.057, 12.121], [2.533, 9.216, 14.632], [0.976, 9.003, 14.204], [1.91, 4.65, 10.569], [6.318, 6.711, 5.211], [3.911, 10.095, 14.373], [1.421, 1.264, 5.465], [6.506, 0.078, 10.432], [6.534, 1.057, 5.89], [5.37, 5.598, 5.903], [4.583, 9.056, 10.222], [4.273, 5.016, 9.494], [7.676, 9.736, 11.125], [0.757, 9.846, 12.763], [9.181, 1.003, 5.531], [1.27, 0.757, 8.762], [7.256, 0.713, 14.877], [6.881, 2.155, 12.649], [0.269, 9.429, 5.666], [5.67, 9.144, 5.698], [8.665, 6.163, 12.585], [3.146, 7.385, 9.018], [2.613, 5.385, 7.506], [5.096, 9.181, 13.792], [7.86, 4.992, 8.067], [8.038, 2.604, 7.248], [3.477, 5.006, 10.924], [3.978, 0.631, 5.666], [2.709, 4.539, 6.122], [8.897, 6.29, 9.899], [3.507, 7.904, 10.512], [3.137, 3.019, 6.419], [5.168, 0.045, 7.963], [8.206, 8.943, 8.29], [0.944, 10.122, 9.917], [0.126, 0.5, 6.048], [1.202, 4.577, 5.529], [2.591, 0.856, 7.835], [7.136, 3.555, 16.515], [9.595, 8.329, 7.711], [6.825, 8.054, 5.972], [3.857, 6.57, 11.418], [2.78, 1.459, 6.334], [4.278, 1.242, 10.315], [8.992, 4.563, 5.728], [8.861, 7.095, 11.303], [10.44, 6.802, 5.737], [1.561, 0.325, 18.85], [10.389, 5.257, 6.21], [0.842, 9.17, 11.249], [3.793, 6.082, 8.346], [7.479, 8.133, 11.629], [9.834, 3.882, 9.976], [7.952, 1.32, 13.489], [3.939, 5.173, 5.234], [8.042, 10.459, 7.724], [7.034, 8.044, 7.601], [0.086, 0.824, 7.661], [4.993, 6.322, 7.303], [9.786, 8.22, 6.096], [7.77, 4.099, 6.718], [8.536, 9.244, 9.829], [9.235, 4.966, 8.937], [5.052, 0.037, 9.635], [6.305, 4.276, 6.059], [5.329, 0.082, 6.34], [0.813, 3.384, 10.537], [7.97, 1.132, 6.613], [10.423, 5.112, 7.845], [2.267, 8.461, 11.332], [6.993, 10.198, 19.752], [7.068, 7.442, 19.859], [5.731, 7.066, 23.735], [2.202, 5.828, 18.934], [1.789, 0.845, 16.364], [4.614, 3.502, 20.149], [4.466, 0.132, 20.059], [4.226, 7.312, 20.234], [8.493, 1.815, 21.972], [1.773, 8.812, 23.361], [4.36, 0.063, 22.262], [3.584, 9.042, 18.226], [9.607, 3.565, 22.262], [6.57, 5.373, 19.818], [5.772, 5.309, 21.779], [9.289, 2.139, 13.963], [10.253, 4.602, 17.727], [7.133, 3.247, 19.468], [8.173, 7.061, 23.787], [2.921, 0.062, 23.786], [3.244, 5.313, 21.974], [4.498, 0.206, 15.863], [0.48, 7.064, 23.733], [1.785, 3.294, 19.308], [5.731, 3.562, 23.737], [0.523, 8.811, 21.776], [2.921, 3.562, 23.789], [1.773, 5.312, 23.361], [8.172, 0.062, 23.785], [7.025, 8.811, 23.362], [8.776, 5.868, 15.615], [1.773, 1.81, 23.361], [6.03, 8.458, 17.54], [0.521, 5.313, 21.775], [9.74, 10.456, 20.135], [8.501, 8.956, 19.52], [7.937, 5.44, 18.395], [3.244, 1.814, 21.973], [8.495, 8.812, 21.972], [8.493, 5.313, 21.971], [8.565, 3.546, 17.983], [9.741, 3.526, 20.111], [3.472, 0.801, 13.385], [4.856, 2.814, 14.423], [8.172, 3.564, 23.789], [5.771, 1.804, 21.779], [3.543, 4.245, 18.59], [0.521, 1.804, 21.777], [0.384, 5.191, 19.463], [5.328, 6.1, 14.483], [7.024, 1.811, 23.363], [5.353, 8.741, 19.468], [0.138, 10.479, 17.195], [5.48, 2.48, 16.245], [3.256, 0.384, 17.65], [6.841, 9.892, 16.393], [4.358, 3.564, 22.265], [5.835, 1.642, 19.568], [2.921, 7.062, 23.787], [5.772, 8.81, 21.779], [9.988, 7.062, 20.028], [9.61, 0.063, 22.26], [7.024, 5.312, 23.363], [3.244, 8.812, 21.972], [0.481, 3.564, 23.731], [4.359, 7.064, 22.262], [5.731, 0.064, 23.735], [0.48, 0.063, 23.733], [0.445, 7.491, 14.361], [0.459, 1.856, 19.686], [9.8, 1.748, 17.971], [9.61, 7.063, 22.26], [8.3, 0.008, 12.402], [7.504, 8.259, 15.237], [1.89, 8.237, 19.606], [4.258, 2.119, 18.058], [1.649, 4.031, 14.466], [6.474, 6.079, 16.52], [6.43, 1.054, 17.59], [9.901, 4.801, 14.009], [0.651, 2.904, 12.046], [9.549, 7.766, 16.003], [5.182, 5.534, 18.503], [10.193, 8.04, 11.317], [1.18, 1.794, 13.935], [10.449, 9.825, 15.23], [0.46, 8.567, 17.677], [6.408, 7.621, 13.541], [3.751, 4.57, 14.399], [4.199, 4.144, 16.576], [4.862, 2.053, 12.234], [8.61, 9.512, 17.451]]}, "structure_after_r2SCAN": {"cell_angstrom": [10.5, 10.5, 29.0], "elements": "O O O O Si O O Si O O O Si O O Si O O Si O O O O O O O O O O Si O Si O Si O O Si O Si O O O O Si O Si O O Si O O Si Si Si O O Si O O O O O Si Si O Si Si O Si Si Si O O O O O O O O O O O Hf Hf O Hf Hf O O O O O O O O O O O O O Hf O Hf O Hf O O O Hf O O O O Hf O O O O O Hf O Hf O Hf Hf Hf Hf Hf Hf Hf Hf O O O Hf Hf O O Hf O O O Hf O Hf O O Nd O O Nd O Nd O Lu O O Nd O O Lu Lu O Lu O", "tags": "10111101010011110011001101001001100010001001010101010111000000010100100111211111222121211122212122222212121112221111221211211111212212222222111211111111111111111111", "positions_angstrom": [[1.271, 2.145, 9.604], [8.316, 8.392, 5.39], [3.964, 3.984, 12.031], [2.446, 9.046, 14.448], [0.912, 8.882, 13.947], [1.86, 4.622, 10.573], [6.318, 6.711, 5.211], [3.789, 9.936, 14.137], [1.421, 1.264, 5.465], [6.444, 0.016, 10.478], [6.534, 1.057, 5.89], [5.37, 5.598, 5.903], [4.587, 8.983, 10.187], [4.256, 4.996, 9.474], [7.662, 9.683, 11.108], [0.733, 9.86, 12.592], [9.181, 1.003, 5.531], [1.27, 0.757, 8.762], [6.997, 0.629, 14.571], [6.923, 2.212, 12.454], [0.269, 9.429, 5.666], [5.67, 9.144, 5.698], [8.707, 6.022, 12.496], [3.101, 7.351, 9.024], [2.613, 5.385, 7.506], [4.961, 9.019, 13.534], [7.86, 4.992, 8.067], [8.038, 2.604, 7.248], [3.436, 4.961, 10.88], [3.978, 0.631, 5.666], [2.709, 4.539, 6.122], [8.896, 6.293, 9.849], [3.497, 7.862, 10.504], [3.137, 3.019, 6.419], [5.168, 0.045, 7.963], [8.206, 8.943, 8.29], [0.976, 10.047, 9.812], [0.126, 0.5, 6.048], [1.202, 4.577, 5.529], [2.591, 0.856, 7.835], [6.829, 3.412, 16.167], [9.595, 8.329, 7.711], [6.825, 8.054, 5.972], [3.884, 6.526, 11.41], [2.78, 1.459, 6.334], [4.192, 1.161, 10.252], [8.992, 4.563, 5.728], [8.886, 7.024, 11.284], [10.44, 6.802, 5.737], [1.31, -0.149, 18.567], [10.389, 5.257, 6.21], [0.833, 9.121, 11.13], [3.793, 6.082, 8.346], [7.503, 8.062, 11.58], [9.8, 3.852, 9.95], [7.875, 1.286, 13.34], [3.939, 5.173, 5.234], [8.042, 10.459, 7.724], [7.034, 8.044, 7.601], [0.086, 0.824, 7.661], [4.993, 6.322, 7.303], [9.786, 8.22, 6.096], [7.77, 4.099, 6.718], [8.532, 9.271, 9.812], [9.235, 4.966, 8.937], [5.025, -0.018, 9.614], [6.305, 4.276, 6.059], [5.329, 0.082, 6.34], [0.753, 3.352, 10.549], [7.97, 1.132, 6.613], [10.423, 5.112, 7.845], [2.244, 8.39, 11.309], [6.676, 9.746, 19.27], [6.762, 7.036, 19.245], [5.416, 6.683, 23.242], [1.644, 5.483, 18.454], [1.625, 0.61, 16.154], [4.303, 3.41, 19.697], [4.171, -0.283, 19.561], [3.875, 6.86, 19.725], [8.179, 1.431, 21.48], [1.459, 8.428, 22.868], [4.045, -0.321, 21.769], [3.286, 8.627, 17.771], [9.293, 3.181, 21.769], [6.228, 4.838, 19.364], [5.457, 4.926, 21.286], [9.175, 2.072, 13.96], [9.938, 3.938, 17.139], [6.827, 2.815, 19.114], [7.858, 6.677, 23.294], [2.606, -0.321, 23.293], [2.93, 4.93, 21.481], [4.395, 0.003, 15.616], [0.166, 6.681, 23.24], [1.631, 2.807, 18.776], [5.416, 3.179, 23.244], [0.209, 8.427, 21.283], [2.607, 3.179, 23.296], [1.458, 4.929, 22.868], [7.858, -0.322, 23.293], [6.711, 8.428, 22.87], [8.664, 5.666, 15.41], [1.459, 1.427, 22.869], [5.752, 8.214, 17.034], [0.207, 4.93, 21.282], [9.412, 10.049, 19.67], [8.282, 8.512, 19.039], [7.93, 4.902, 18.253], [2.93, 1.43, 21.48], [8.181, 8.428, 21.479], [8.178, 4.93, 21.478], [8.227, 2.947, 17.536], [9.488, 3.115, 19.644], [3.334, 0.663, 13.195], [4.686, 2.662, 14.179], [7.858, 3.18, 23.296], [5.457, 1.421, 21.286], [3.164, 4.055, 18.195], [0.206, 1.42, 21.284], [-0.265, 4.861, 18.824], [5.175, 5.874, 14.382], [6.71, 1.427, 22.87], [5.056, 8.285, 18.974], [-0.037, 10.103, 16.894], [5.277, 2.176, 15.962], [3.051, 0.042, 17.461], [6.668, 9.627, 15.97], [4.044, 3.18, 21.773], [5.745, 1.093, 19.133], [2.607, 6.678, 23.294], [5.458, 8.427, 21.286], [9.612, 6.776, 19.53], [9.295, -0.32, 21.767], [6.71, 4.929, 22.871], [2.93, 8.429, 21.479], [0.166, 3.181, 23.238], [4.045, 6.681, 21.77], [5.417, -0.32, 23.242], [0.166, -0.321, 23.24], [0.42, 7.371, 13.996], [0.267, 1.515, 19.242], [9.551, 1.285, 17.597], [9.295, 6.68, 21.767], [8.318, -0.011, 12.33], [7.317, 8.034, 14.806], [1.599, 7.773, 19.14], [4.254, 1.645, 17.763], [1.463, 3.808, 14.336], [6.506, 5.919, 16.258], [6.586, 0.889, 17.179], [9.758, 4.409, 13.84], [0.496, 2.862, 12.033], [9.383, 7.561, 15.488], [5.016, 5.189, 17.923], [10.191, 7.998, 11.224], [1.107, 1.585, 13.87], [10.327, 9.686, 14.909], [0.224, 8.148, 17.25], [6.097, 7.337, 13.222], [3.547, 4.401, 14.298], [3.757, 3.636, 16.309], [4.857, 1.987, 12.133], [8.401, 9.125, 17.025]]}, "notes_on_the_results": {"known_limit": "Where our DFT code holds a lanthanide's 4f shell in the core, it uses pslibrary's PAW files with an added f projector. That projector was set by agreement with VASP, so a repeat in VASP isn't wholly independent. "}, "run_times": ["melt and quench of 2 cells with the learned potential PET-MAD, 64 runs (164 atoms): 2,451 to 6,297 s each on 4 vCPUs (AMD EPYC, Intel Xeon).", "r²SCAN relaxation in our DFT code, 128 runs (164 atoms): 128 to 1,250 s each on 16 vCPUs (AMD EPYC, Intel Xeon).", "HSE06 single point in our DFT code, 4 runs (164 atoms): 422 to 1,020 s each on 16 vCPUs (AMD EPYC, Intel Xeon)."]}